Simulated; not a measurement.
{"formula": "Nb2RhIr", "space_group": "P4/mmm", "property": "Bader charges", "method": {"name": "r²SCAN, with Bader's analysis of the density", "program": "our DFT code", "known_error": "In our tests on over 100 crystals, our DFT code's and VASP's mean charges of an element differed by 0.01 e in the median, and by about 0.3 e at most, in perchlorates, where our DFT code's match a calculation with all the electrons."}, "notes": ["A Bader charge is not an oxidation state: in a salt it's usually smaller, and in an alloy it also counts how the atoms share the space.", "Our own script averages the atoms' charges, and gives any maximum of the density on a bond between two like atoms of a non-metal or metalloid to those atoms.", "Electrons between the atoms, as in an electride, count as an atom's unless the density has a maximum there.", "The values leave out spin–orbit coupling."], "values": {"mean_charges_e": {"Nb": 1.14, "Rh": -0.89, "Ir": -1.38}, "mean_basin_volumes_Å3": {"Nb": 13.1, "Rh": 17.0, "Ir": 19.7}}, "structure": {"cell": {"a": 4.04, "c": 3.857}, "sites": [["Nb", "2e", 0, 0.5, 0.5], ["Rh", "1a", 0, 0, 0], ["Ir", "1c", 0.5, 0.5, 0]], "relaxed_in": "r²SCAN", "starting_structure": "a calculated one from the Alexandria database"}, "ground_state": {"method": "r²SCAN", "program": "our DFT code", "energy_above_hull_meV_per_atom": 26, "magnetic_order": "none"}, "run_times": {"this_property": ["Our DFT code, r²SCAN single point with Bader charges (4 atoms, 3,380 k-points): 24 s on 4 vCPUs (AMD EPYC)."]}}